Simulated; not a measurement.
{"formula": "Ba2Gd2Co4O11", "space_group": "P2/m", "property": "Bader charges", "method": {"name": "r²SCAN+U (U = 2.3 eV on Co), with Bader's analysis of the density", "program": "our DFT code", "known_error": "In our tests on over 100 crystals, our DFT code's and VASP's mean charges of an element differed by 0.01 e in the median, and by about 0.3 e at most, in perchlorates, where our DFT code's match a calculation with all the electrons."}, "notes": ["Sites are numbered by element in the order of the structure's list, and are given only where an element's atoms differ by 0.05 e or more.", "A Bader charge is not an oxidation state: in a salt it's usually smaller, and in an alloy it also counts how the atoms share the space.", "Our own script averages the atoms' charges, and gives any maximum of the density on a bond between two like atoms of a non-metal or metalloid to those atoms.", "Electrons between the atoms, as in an electride, count as an atom's unless the density has a maximum there.", "The remaining notes are on the crystal's structure and ground state.", "r²SCAN+U can choose the wrong magnetic order, or give one to a crystal that really has none.", "With a U, an order of the d orbitals can distort a crystal far more than it really does."], "caution": "The crystal's structure or ground state is in some doubt; see the notes after the results.", "values": {"mean_charges_e": {"Ba": 1.57, "Gd": 2.2, "Co": 1.56, "O": -1.25}, "charges_of_unlike_sites_e": {"Co1": 1.48, "Co2": 1.63, "O1": -1.29, "O2": -1.2, "O3": -1.28, "O4": -1.28, "O5": -1.25, "O6": -1.23, "O7": -1.23}, "mean_basin_volumes_Å3": {"Ba": 21.1, "Gd": 13.9, "Co": 8.1, "O": 11.8}}, "structure": {"cell": {"a": 7.612, "b": 3.911, "c": 7.815, "beta": 90.27}, "sites": [["Ba", "2m", 0.0002, 0, 0.7504], ["Gd", "2m", 0.4974, 0, 0.7717], ["Co", "2n", 0.2528, 0.5, 0.0012], ["Co", "2n", 0.2571, 0.5, 0.4992], ["O", "1b", 0, 0.5, 0], ["O", "1e", 0.5, 0.5, 0], ["O", "1f", 0, 0.5, 0.5], ["O", "2m", 0.2746, 0, 0.9999], ["O", "2m", 0.3062, 0, 0.5025], ["O", "2n", 0.2984, 0.5, 0.7295], ["O", "2n", 0.3048, 0.5, 0.2723]], "relaxed_in": "r²SCAN+U (U = 2.3 eV on Co)", "starting_structure": "a calculated one from the Materials Project"}, "ground_state": {"method": "r²SCAN+U", "program": "our DFT code", "energy_above_hull_meV_per_atom": 54, "magnetic_order": "antiferromagnetic", "kind_of_order_is_decided_in_this_method": false}, "notes_on_the_results": {"notes": ["The remaining notes are on the crystal's structure and ground state.", "The crystal's structure is within 0.1 Å of space group Pmmm.", "The crystal's relaxation began in space group Pmmm with 19 atoms in the primitive cell, and didn't keep that symmetry.", "The magnetic order is undecided, since the lowest states are too close to rank with confidence.", "The crystal comes out as a metal with its U, which suits insulators: a U favours moments, and an order of charges or orbitals that would open a gap can be missed."]}, "run_times": {"this_property": ["Our DFT code, r²SCAN+U single point with Bader charges (38 atoms, 224 k-points, spin-polarised): 8.4 min on 16 vCPUs (AMD EPYC)."]}}